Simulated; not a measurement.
{"material": "amorphous MgAl₂O₄", "defect": "W in place of Al", "method": "These results are calculated by density functional theory, in the hybrid HSE06 unless a key names another functional. The film is modelled by 6 periodic cells, with no surface, which were chosen from 8 for a low energy and a wide gap. First the learned potential PET-MAD-S 1.6 quenched them from the melt at about 60 K/ps, with springs to keep hot anions from pairing. r²SCAN then aged each by keeping whichever of over 100 local disturbances lowered it, and r²SCAN+rVV10 relaxed it to zero stress. Plain r²SCAN then relaxed its atoms once more. Each site is a random Al atom of a cell. The film only relaxes about the defect, and isn't melted or annealed with it, so an impurity that was there during growth may be bonded otherwise. Our plane-wave PAW DFT code relaxed each charge at fixed volume and spin, first in r²SCAN (500 eV) from distorted starts and from the neighbouring charges' structures, and then in HSE06 (450 eV) from the best of those, at the k-point (¼, ¼, ¼), with Γ too for the band edges. Spin–orbit coupling and zero-point motion are left out. Charged cells have Kumagai and Oba's correction, and vertical levels that of Gake et al., both in our own code, with the film's dielectric constants from perturbation theory in r²SCAN, at Γ in one to three of its cells.", "known_error": "In our tests, mostly on vacancies, H and main-group guests in oxides and nitrides, a site's thermodynamic level in HSE06 moved by 0.05 eV in VASP at the same structures (root mean square), by 0.2 in a cell four times as large, and by 0.2 with 60% more starts, which moved a mean of six sites by 0.1. Most hardly moved, and a few by 1 eV or more. Those starts moved HSE06's vertical levels by 0.4 eV, and formation energies in both HSE06 and r²SCAN by 0.2, apart from two sites in Si₃N₄. Where we compared them, HSE06's gaps of such cells lay from about 1.5 eV under measured ones (SiO₂ and AlN) to about 1 over (Nb₂O₅), so whether a level near an edge is in a real film's gap isn't settled.", "check_against_measurements": "In HSE06, eleven vertical levels in amorphous oxides were 0.9 eV from measured absorption, photoemission and detrapping energies (root mean square), which misses our bar of 0.6, though an absorption also has the attraction that these leave out. The error in a change was 1.2 eV, against 2.1 for predicting none. HSE06's thermodynamic levels in two silicate glasses failed against redox potentials in melts: under 80% of pairs were in order, and changes were worse than predicting none. A melt compensates each charge and these cells don't, and the errors follow the defect's charge, by about 1 eV for each unit.", "definitions": "A level is the Fermi level at which two relaxed charges are equal in energy, whatever barrier lies between them. A vertical level keeps the atoms of its first charge, and has no attraction between electron and hole. Each method's edges are its own highest filled and lowest empty levels of the same cell with nothing added. They can be tail states, and they and the film's own traps can lie on the miscoordinated atoms that a fast quench leaves. U is the level at which a charge gains an electron less that at which it loses one. It is given only at sites where every carrier is on or beside the defect, and the spin on the W changes in both steps with no bond between anions made or broken, so its mean needn't be the difference of the mean levels. A carrier counts as spread if under about half of it lies in a sphere of 15 atoms' volume. So small a cell can't hold a shallow, hydrogen-like state. A state with no unpaired electron is spin-restricted. Each method has its own state of each charge, which is the lowest that it found, except that one with a spread carrier has to be 0.7 eV lower to count, and one with a carrier trapped elsewhere 0.5 eV. Charges that weren't tried can be lower, as the film itself can trap further carriers. A bond is any contact within 0.45 Å of the covalent radii's sum that no third atom bridges at over 80°. Formation energies have the Fermi level at the method's own valence edge, and exchange atoms with bcc W and fcc Al. They leave out what the glass itself gained, where undoing the defect shows a gain. If the W held all the change, its formal valence would be the charge plus 3. An atom's spin or share is that in its Voronoi cell.", "charges_tried": ["+3", "+2", "+1", "0", "−1"], "site": "1 of 6", "place_angstrom": [8.31, 9.95, 0.69], "bonds_of_the_Al_that_was_there_in_r2scan": "O at 1.80, O at 1.81, O at 1.85, O at 1.93, O at 1.99 Å", "the_host_cells_atoms_by_number_of_bonds_in_r2scan": {"Al": {"4": 15, "5": 14, "6": 1}, "Mg": {"4": 8, "5": 6, "6": 1}, "O": {"2": 1, "3": 34, "4": 25}}, "structure_before_relaxing_made_from_the_r2scan_host": {"lattice_angstrom": [[10.447, 0.019, -0.04], [0.021, 10.266, 0.181], [-0.04, 0.179, 10.483]], "positions_angstrom": {"Al1": [1.26, 9.81, 3.85], "Al2": [0.5, 5.47, 6.06], "Al3": [0.88, 9.59, 0.73], "Al4": [9.5, 1.02, 5.87], "Al5": [7.28, 7.59, 9.92], "Al6": [8.82, 6.41, 8.09], "Al7": [5.81, 3.59, 3.94], "Al8": [3.01, 1.25, 1.59], "Al9": [2.69, 9.31, 6.82], "Al10": [2.61, 4.46, 4.42], "Al11": [8.78, 2.96, 1.05], "Al12": [8.59, 1.31, 3.38], "Al13": [6.08, 1.05, 8.55], "Al14": [-0.02, 8.35, 6.32], "Al15": [10.11, 1.51, 8.99], "Al16": [6.67, 5.59, 6.21], "Al17": [2.53, 4.34, 1.5], "Al18": [4.44, 6.99, 9.82], "Al19": [10.18, 4.74, 2.85], "Al20": [4.85, 5.85, 2.76], "Al21": [2.59, 7.57, 1.63], "Al22": [6.97, 7.8, 2.28], "Al23": [10.04, 7.88, 3.13], "Al24": [8.16, 9.79, 7.99], "Al25": [4.93, 3.29, 6.98], "Al26": [6.52, 5.01, 0.51], "Al27": [3.02, 1.26, 8.93], "Al28": [1.56, 2.87, 6.96], "Al29": [5.95, 0.3, 2.87], "Mg30": [8.68, 3.75, 5.47], "Mg31": [3.55, 6.3, 6.71], "Mg32": [9.9, 6.55, 0.6], "Mg33": [7.75, 8.5, 5.01], "Mg34": [5.0, 9.57, 0.45], "Mg35": [0.29, 4.43, 9.39], "Mg36": [1.4, 7.34, 9.02], "Mg37": [5.56, 8.5, 7.25], "Mg38": [3.33, 4.59, 9.17], "Mg39": [4.09, 8.54, 4.29], "Mg40": [5.49, 2.54, 1.22], "Mg41": [0.75, 2.35, 4.04], "Mg42": [7.63, 3.83, 8.84], "Mg43": [6.4, 1.0, 5.35], "Mg44": [3.48, 1.31, 4.71], "O45": [8.1, 4.94, 7.19], "O46": [8.33, 7.61, 3.38], "O47": [6.29, 2.11, 3.04], "O48": [1.29, 7.9, 0.38], "O49": [3.16, 6.56, 8.63], "O50": [5.9, 4.55, 2.19], "O51": [6.51, 10.25, 7.29], "O52": [3.9, 7.97, 0.52], "O53": [0.26, 6.43, 2.46], "O54": [2.41, 2.96, 5.32], "O55": [3.41, 2.98, 7.92], "O56": [8.26, 8.09, 8.47], "O57": [1.31, 1.8, 8.44], "O58": [5.7, 8.05, 9.17], "O59": [10.15, 0.65, 4.17], "O60": [3.54, 2.92, 1.36], "O61": [8.13, 1.91, 5.16], "O62": [8.53, 8.11, 0.65], "O63": [0.98, 4.48, 7.48], "O64": [10.07, 4.85, 4.65], "O65": [2.24, 0.46, 0.18], "O66": [4.96, 10.26, 4.51], "O67": [8.47, 1.17, 1.51], "O68": [6.98, 4.56, 4.82], "O69": [6.47, 6.74, 0.97], "O70": [3.47, 0.06, 7.75], "O71": [7.61, 5.84, 9.54], "O72": [6.65, 9.45, 1.67], "O73": [9.95, 10.44, 10.28], "O74": [6.72, 7.32, 6.18], "O75": [9.02, 9.45, 6.33], "O76": [9.4, 4.67, 1.2], "O77": [1.54, 4.07, 2.99], "O78": [4.29, 4.69, 4.03], "O79": [7.11, 3.31, 0.3], "O80": [9.12, 1.01, 7.67], "O81": [9.45, 2.94, 2.91], "O82": [1.84, 4.65, 10.42], "O83": [4.72, 1.17, 9.65], "O84": [0.08, 2.43, 6.05], "O85": [3.9, 8.13, 6.25], "O86": [7.34, 0.18, 9.45], "O87": [1.24, 8.59, 7.5], "O88": [9.44, 2.98, 9.72], "O89": [2.2, 10.16, 5.4], "O90": [4.61, 0.6, 1.73], "O91": [6.28, 2.67, 7.94], "O92": [7.46, 10.18, 4.02], "O93": [10.21, 6.29, 9.2], "O94": [5.47, 7.4, 3.31], "O95": [2.14, 5.79, 5.45], "O96": [2.59, 8.63, 3.02], "O97": [5.09, 2.52, 5.4], "O98": [3.23, 5.92, 1.98], "O99": [0.41, 8.31, 4.65], "O100": [2.06, 1.15, 3.04], "O101": [4.9, 5.28, 10.12], "O102": [0.18, 9.35, 2.34], "O103": [5.09, 5.05, 6.88], "O104": [9.89, 6.76, 6.63], "W105": [8.31, 9.95, 0.69]}}, "gap_in_hse06_ev": 5.34, "gap_in_r2scan_ev": 4.27, "levels": [{"charges": "+3/+2", "above_valence_edge_in_hse06_ev": 1.78, "below_conduction_edge_in_hse06_ev": 3.56, "above_valence_edge_in_r2scan_ev": 1.1}, {"charges": "+2/+1", "above_valence_edge_in_hse06_ev": 3.1, "below_conduction_edge_in_hse06_ev": 2.24, "above_valence_edge_in_r2scan_ev": 2.41}, {"charges": "+1/0", "above_valence_edge_in_hse06_ev": 3.96, "below_conduction_edge_in_hse06_ev": 1.38, "above_valence_edge_in_r2scan_ev": 3.2}, {"charges": "0/−1", "above_valence_edge_in_hse06_ev": 5.94, "below_conduction_edge_in_hse06_ev": -0.6, "above_valence_edge_in_r2scan_ev": 4.86, "notes_on_hse06": ["Here it lies above the conduction edge, so charge −1 is at best metastable."]}], "vertical_levels": [{"from_charge": "+3", "to_charge": "+2", "above_valence_edge_in_hse06_ev": 3.32, "below_conduction_edge_in_hse06_ev": 2.02}, {"from_charge": "+2", "to_charge": "+3", "above_valence_edge_in_hse06_ev": 0.2, "below_conduction_edge_in_hse06_ev": 5.14}, {"from_charge": "+2", "to_charge": "+1", "above_valence_edge_in_hse06_ev": 4.41, "below_conduction_edge_in_hse06_ev": 0.93}, {"from_charge": "+1", "to_charge": "+2", "above_valence_edge_in_hse06_ev": 1.77, "below_conduction_edge_in_hse06_ev": 3.57}, {"from_charge": "+1", "to_charge": "0", "above_valence_edge_in_hse06_ev": 5.5, "below_conduction_edge_in_hse06_ev": -0.16, "notes_on_hse06": ["Here it lies within the conduction band."]}, {"from_charge": "0", "to_charge": "+1", "above_valence_edge_in_hse06_ev": 2.67, "below_conduction_edge_in_hse06_ev": 2.67}, {"from_charge": "−1", "to_charge": "0", "above_valence_edge_in_hse06_ev": 2.96, "below_conduction_edge_in_hse06_ev": 2.38}], "u_by_charge_in_hse06_ev": {"+2": 1.31, "+1": 0.86, "0": 1.98}, "states_in_hse06": [{"charge": "+3", "unpaired_electrons": 0, "lowest_of_the_charges_tried_at_fermi_levels": "below 1.78 eV", "formation_energy_in_r2scan_ev": -0.81, "correction_included_in_hse06_ev": 2.41, "bonds_of_the_added_W": "O at 1.87, O at 1.87, O at 1.98, O at 2.00, O at 2.00, O at 2.09, O at 2.10 Å", "other_minima": [{"uncorrected_energy_over_this_in_hse06_ev": 0.15, "unpaired_electrons": 0}], "unpaired_electrons_tried_in_either_method": [0], "starts": {"HSE06": 2, "r²SCAN": 8}, "largest_force_ev_per_angstrom": 0.02, "relaxed_positions_of_atoms_that_moved_over_0.15_angstrom": {"Al3": [1.07, 9.53, 0.89], "Al9": [2.74, 9.32, 6.66], "Al11": [8.77, 3.13, 0.7], "Al12": [8.8, 1.51, 3.38], "Al13": [6.24, 1.05, 8.8], "Al14": [-0.04, 8.4, 6.18], "Al20": [4.69, 5.74, 2.79], "Al21": [2.36, 7.37, 1.5], "Al22": [6.72, 7.68, 2.38], "Al23": [9.9, 7.82, 3.15], "Al24": [8.28, 9.64, 7.81], "Al25": [4.99, 3.3, 7.11], "Al28": [1.42, 2.92, 6.99], "Mg30": [8.79, 3.75, 5.27], "Mg33": [7.48, 8.55, 4.96], "Mg34": [4.66, 9.5, 0.59], "Mg36": [1.28, 7.4, 8.84], "Mg37": [5.67, 8.41, 7.31], "Mg39": [4.22, 8.73, 4.33], "Mg40": [5.48, 2.78, 1.3], "Mg42": [7.62, 3.9, 8.71], "Mg43": [6.43, 1.05, 5.74], "Mg44": [3.47, 1.38, 5.43], "O46": [8.16, 7.62, 3.39], "O48": [1.15, 7.84, 0.23], "O51": [6.61, 10.2, 7.59], "O52": [3.79, 7.81, 0.55], "O55": [3.51, 3.01, 8.05], "O59": [10.29, 0.67, 4.29], "O61": [8.08, 1.7, 5.09], "O64": [10.09, 5.14, 4.68], "O65": [2.43, 0.36, 0.08], "O66": [5.88, 9.84, 4.67], "O67": [8.9, 1.57, 1.48], "O70": [3.33, 0.48, 7.27], "O72": [6.51, 9.32, 1.6], "O73": [10.1, 10.52, 10.45], "O75": [8.92, 9.4, 6.15], "O78": [4.27, 4.54, 4.06], "O80": [9.26, 0.79, 7.7], "O81": [9.49, 3.13, 3.4], "O83": [4.72, 0.95, 9.62], "O84": [-0.08, 2.54, 6.15], "O86": [7.53, 0.53, 9.95], "O87": [1.23, 8.78, 7.31], "O88": [9.39, 3.05, 9.51], "O89": [2.65, 9.96, 4.98], "O90": [4.42, 0.27, 2.13], "O92": [7.94, 10.29, 3.07], "O94": [5.24, 7.32, 3.31], "O96": [2.09, 8.85, 2.43], "O98": [3.08, 5.83, 2.06], "O100": [1.67, 1.14, 2.71], "O102": [-0.35, 9.33, 2.17], "O104": [10.0, 6.86, 6.71], "W105": [8.46, 9.97, 1.16]}}, {"charge": "+2", "unpaired_electrons": 1, "carriers": "on or beside the defect", "lowest_of_the_charges_tried_at_fermi_levels": "above 1.78 eV and below 3.10 eV", "formation_energy_in_r2scan_ev": 0.29, "correction_included_in_hse06_ev": 1.25, "bonds_of_the_added_W": "O at 1.85, O at 1.86, O at 1.96, O at 1.97, O at 2.13, O at 2.17 Å", "atoms_with_most_spin": [{"atom": "W105", "spin": 0.77}], "other_minima": [{"uncorrected_energy_over_this_in_hse06_ev": 0.33, "unpaired_electrons": 1}], "unpaired_electrons_tried_in_either_method": [1], "starts": {"HSE06": 2, "r²SCAN": 10}, "largest_force_ev_per_angstrom": 0.03, "relaxed_positions_of_atoms_that_moved_over_0.15_angstrom": {"Al1": [1.07, 9.88, 3.72], "Al3": [1.15, 9.57, 0.93], "Al9": [2.65, 9.34, 6.66], "Al12": [8.48, 1.43, 3.49], "Al20": [4.71, 5.79, 2.83], "Al21": [2.52, 7.45, 1.49], "Al22": [6.72, 7.75, 2.39], "Al23": [9.88, 7.8, 3.09], "Al25": [5.02, 3.34, 7.12], "Mg32": [10.04, 6.46, 0.54], "Mg39": [3.84, 8.73, 4.22], "Mg40": [5.48, 2.71, 1.39], "Mg44": [3.59, 1.26, 5.24], "O46": [8.17, 7.58, 3.35], "O62": [8.66, 8.04, 0.47], "O65": [2.43, 0.4, 0.05], "O70": [3.25, 0.51, 7.2], "O73": [10.2, 10.53, 10.4], "O80": [9.23, 0.91, 7.72], "O83": [4.7, 0.85, 9.41], "O86": [7.48, 0.14, 9.51], "O89": [2.3, 9.98, 5.05], "O94": [5.2, 7.42, 3.29], "O96": [2.26, 8.83, 2.56], "O97": [5.18, 2.54, 5.54], "O99": [0.31, 8.35, 4.53], "O100": [1.66, 1.09, 2.62], "O102": [-0.26, 9.3, 2.17], "W105": [8.58, 9.85, 0.84]}}, {"charge": "+1", "unpaired_electrons": 2, "carriers": "on or beside the defect", "lowest_of_the_charges_tried_at_fermi_levels": "above 3.10 eV and below 3.96 eV", "formation_energy_in_r2scan_ev": 2.7, "correction_included_in_hse06_ev": 0.41, "bonds_of_the_added_W": "O at 1.93, O at 1.97, O at 1.97, O at 2.08, O at 2.17, O at 2.18 Å", "atoms_with_most_spin": [{"atom": "W105", "spin": 1.51}, {"atom": "O86", "spin": 0.1, "from_the_added_atom_angstrom": 2.1, "bonds": "Al at 1.78, Al at 1.93, W at 2.08 Å"}], "other_minima": [{"uncorrected_energy_over_this_in_hse06_ev": 0.12, "unpaired_electrons": 2}], "unpaired_electrons_tried_in_either_method": [0, 2], "starts": {"HSE06": 2, "r²SCAN": 9}, "largest_force_ev_per_angstrom": 0.024, "relaxed_positions_of_atoms_that_moved_over_0.15_angstrom": {"Al1": [1.08, 9.85, 3.72], "Al3": [1.14, 9.58, 0.91], "Al7": [5.79, 3.59, 4.09], "Al9": [2.64, 9.34, 6.66], "Al12": [8.53, 1.42, 3.47], "Al21": [2.56, 7.47, 1.48], "Al22": [6.74, 7.75, 2.37], "Al23": [9.89, 7.79, 3.09], "Al25": [5.01, 3.34, 7.12], "Mg39": [3.84, 8.74, 4.2], "Mg40": [5.49, 2.71, 1.39], "Mg44": [3.59, 1.26, 5.23], "O46": [8.18, 7.57, 3.36], "O57": [1.32, 1.94, 8.51], "O62": [8.64, 7.95, 0.47], "O65": [2.43, 0.41, 0.06], "O67": [8.4, 1.31, 1.6], "O70": [3.21, 0.53, 7.19], "O73": [10.21, 10.53, 10.41], "O80": [9.23, 0.9, 7.72], "O83": [4.69, 0.85, 9.38], "O89": [2.29, 9.98, 5.06], "O94": [5.22, 7.42, 3.29], "O96": [2.33, 8.8, 2.61], "O97": [5.16, 2.54, 5.55], "O100": [1.7, 1.09, 2.65], "O102": [-0.17, 9.3, 2.22], "W105": [8.6, 9.83, 0.88]}}, {"charge": "0", "unpaired_electrons": 3, "carriers": "on or beside the defect", "lowest_of_the_charges_tried_at_fermi_levels": "above 3.96 eV", "formation_energy_in_r2scan_ev": 5.9, "bonds_of_the_added_W": "O at 2.05, O at 2.07, O at 2.09, O at 2.11, O at 2.19, O at 2.27 Å", "atoms_with_most_spin": [{"atom": "W105", "spin": 2.28}, {"atom": "O62", "spin": 0.13, "from_the_added_atom_angstrom": 2.1, "bonds": "Al at 1.79, Mg at 1.98, W at 2.05 Å"}, {"atom": "O67", "spin": 0.13, "from_the_added_atom_angstrom": 2.1, "bonds": "Al at 1.74, Al at 1.84, W at 2.09 Å"}, {"atom": "O86", "spin": 0.11, "from_the_added_atom_angstrom": 2.1, "bonds": "Al at 1.77, Al at 1.92, W at 2.11 Å"}], "unpaired_electrons_tried_in_either_method": [1, 3], "starts": {"HSE06": 1, "r²SCAN": 15}, "largest_force_ev_per_angstrom": 0.026, "relaxed_positions_of_atoms_that_moved_over_0.15_angstrom": {"Al1": [1.12, 9.81, 3.73], "Al3": [1.04, 9.58, 0.8], "Al11": [8.66, 3.0, 0.81], "Al12": [8.61, 1.45, 3.5], "Al22": [6.79, 7.72, 2.34], "Al23": [9.91, 7.77, 3.07], "Mg30": [8.77, 3.75, 5.29], "Mg32": [9.85, 6.33, 0.59], "Mg39": [3.88, 8.68, 4.23], "Mg40": [5.45, 2.66, 1.38], "Mg44": [3.59, 1.24, 5.19], "O57": [1.32, 2.01, 8.58], "O61": [8.13, 1.9, 5.32], "O62": [8.57, 7.84, 0.57], "O64": [10.11, 5.07, 4.73], "O65": [2.4, 0.39, 0.1], "O67": [8.61, 1.48, 1.66], "O70": [3.18, 0.57, 7.23], "O72": [6.56, 9.38, 1.77], "O73": [10.19, 10.56, 10.35], "O76": [9.39, 4.49, 1.32], "O81": [9.48, 3.06, 3.46], "O83": [4.66, 0.88, 9.41], "O88": [9.34, 3.03, 9.6], "O89": [2.3, 9.96, 5.11], "O94": [5.27, 7.37, 3.31], "O96": [2.42, 8.71, 2.76], "O100": [1.78, 1.08, 2.76], "O102": [-0.1, 9.3, 2.23], "O104": [10.02, 6.81, 6.74], "W105": [8.54, 9.86, 0.94]}}, {"charge": "−1", "unpaired_electrons": 0, "carriers": "on or beside the defect", "formation_energy_in_r2scan_ev": 10.76, "correction_included_in_hse06_ev": 0.02, "bonds_of_the_added_W": "O at 1.87, O at 2.00, O at 2.03, O at 2.25, O at 2.31, Al at 2.64 Å", "other_minima": [{"uncorrected_energy_over_this_in_hse06_ev": 0.03, "unpaired_electrons": 4, "carriers": "some away from the defect"}, {"uncorrected_energy_over_this_in_hse06_ev": 0.04, "unpaired_electrons": 2, "carriers": "some away from the defect"}, {"uncorrected_energy_over_this_in_hse06_ev": 0.2, "unpaired_electrons": 0}], "unpaired_electrons_tried_in_either_method": [0, 2, 4], "starts": {"HSE06": 4, "r²SCAN": 17}, "largest_force_ev_per_angstrom": 0.035, "relaxed_positions_of_atoms_that_moved_over_0.15_angstrom": {"Al1": [1.2, 9.8, 3.67], "Al3": [0.86, 9.57, 0.38], "Al13": [6.22, 0.96, 8.5], "Al14": [0.12, 8.38, 6.23], "Al15": [10.03, 1.46, 9.16], "Al22": [6.76, 7.76, 2.44], "Al23": [9.92, 7.86, 2.98], "Al24": [8.55, 9.77, 8.19], "Al25": [4.99, 3.32, 7.11], "Al27": [3.02, 1.33, 8.79], "Mg33": [7.94, 8.56, 5.04], "Mg35": [0.34, 4.36, 9.25], "Mg37": [5.87, 8.41, 7.27], "Mg38": [3.33, 4.59, 9.33], "Mg39": [3.96, 8.63, 4.27], "Mg40": [5.44, 2.69, 1.36], "Mg44": [3.52, 1.25, 5.15], "O55": [3.47, 3.08, 8.06], "O56": [8.15, 8.04, 8.36], "O57": [1.23, 1.98, 8.52], "O60": [3.43, 2.95, 1.21], "O62": [8.73, 8.07, 0.47], "O65": [2.31, 0.4, 0.0], "O70": [3.17, 0.58, 7.19], "O72": [6.45, 9.36, 1.83], "O73": [10.15, 9.75, 9.32], "O74": [6.86, 7.29, 6.05], "O75": [9.24, 9.52, 6.44], "O76": [9.27, 4.74, 1.28], "O80": [9.02, 1.24, 7.7], "O82": [1.73, 4.78, 10.45], "O83": [4.69, 0.82, 9.33], "O85": [4.08, 8.19, 6.34], "O87": [1.44, 8.45, 7.36], "O89": [2.25, 9.93, 5.16], "O90": [4.63, 0.76, 1.62], "O94": [5.28, 7.3, 3.38], "O97": [5.15, 2.52, 5.54], "O99": [0.26, 8.34, 4.51], "O100": [1.88, 1.11, 2.81], "O102": [0.03, 9.32, 2.11], "W105": [8.87, 10.06, 0.67]}}]}